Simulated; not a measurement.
{"formula": "AgCoF3", "space_group": "R-3c", "property": "phonon spectrum", "method": {"name": "harmonic phonons by finite displacements in r²SCAN+U", "program": "The DFT code for the forces and phonopy 4.13 for the interpolation, with our own scripts for the force constants and sums", "known_error": "In our tests of r²SCAN on magnetic insulators, mostly with a U, the highest optical frequency at Γ, without any longitudinal shift, was typically 1% from the measured one and at worst 35% (17 crystals), and the entropy, which lacks the spins' part, up to 22% too low (4)."}, "notes": ["The force constants are from frozen waves at 4 distinct wavevectors, on a superlattice that is at least 11 Å across.", "The LO–TO splitting is from Born charges and ε∞ found by perturbation theory with PBEsol+U, on the crystal as relaxed in PBEsol+U, with a U of 3.32 eV on Co, so the longitudinal modes and the highest frequency are less sure than the rest.", "The sums over the modes are given whether or not the crystal survives to each temperature, and leave out anharmonicity, thermal expansion and the spins' part.", "An instability between the calculated wavevectors could be missed, as could a weak one to a uniform strain.", "The Debye temperature is that of a Debye spectrum with the same mean frequency, and can lie far from the usual one, which rests on the sound waves.", "The dispersion's lines are in the reciprocal axes of the conventional cell, and run from Γ up to the wave that doubles the primitive cell. A point with * is interpolated, which is least sure for the lowest branches, and can make a real mode imaginary. At ζ = 0 the longitudinal modes have their shift for that direction.", "Wavevectors q are in the reciprocal axes of the conventional cell.", "The remaining notes are on the crystal's structure and ground state.", "In our tests on five chlorides and bromides, the gap in r²SCAN with a U was up to 1.5 eV too narrow. We have tested no fluoride, whose gap may be several eV too narrow.", "r²SCAN+U can choose the wrong magnetic order, or give one to a crystal that really has none."], "values": {"has_imaginary_modes": false, "highest_frequency_cm-1": 502, "optical_frequencies_at_gamma_cm-1": [29, 29, 56, 68, 96, 96, 97, 97, 145, 145, 155, 210, 210, 225, 241, 241, 264, 264, 285, 285, 286, 319, 319, 403, 431, 431, 502], "frequencies_at_zone_boundary_cm-1": {"q = (1/2, 0, 1/2)": [47, 47, 56, 56, 74, 74, 97, 97, 102, 102, 157, 157, 176, 176, 187, 187, 196, 196, 250, 250, 265, 265, 312, 312, 369, 369, 387, 387, 496, 496], "q = (0, 1/2, 1)": [47, 52, 63, 65, 71, 74, 91, 97, 99, 122, 124, 148, 152, 161, 166, 209, 216, 230, 233, 240, 276, 293, 301, 318, 349, 410, 418, 429, 432, 473], "q = (0, 0, 3/2)": [57, 57, 62, 62, 62, 62, 103, 103, 103, 103, 161, 161, 194, 194, 194, 194, 200, 200, 265, 265, 265, 265, 283, 283, 385, 385, 385, 385, 485, 485]}, "dispersion_cm-1": {"(ζ, 0, 0)": {"ζ = 0": [0, 0, 0, 29, 29, 56, 68, 96, 96, 97, 110, 145, 146, 155, 210, 210, 225, 241, 255, 264, 264, 285, 286, 319, 319, 327, 403, 431, 490, 502], "ζ = 3/4*": [51, 51, 53, 68, 69, 72, 95, 95, 102, 103, 132, 174, 176, 181, 182, 195, 198, 226, 241, 254, 261, 278, 301, 313, 345, 386, 387, 419, 473, 490], "ζ = 3/2": [47, 52, 63, 65, 71, 74, 91, 97, 99, 122, 124, 148, 152, 161, 166, 209, 216, 230, 233, 240, 276, 293, 301, 318, 349, 410, 418, 429, 432, 473]}, "(ζ, ζ, 0)": {"ζ = 0": [0, 0, 0, 29, 29, 56, 68, 96, 96, 97, 110, 145, 146, 155, 210, 210, 225, 241, 255, 264, 264, 285, 286, 319, 319, 327, 403, 431, 490, 502], "ζ = 1/3*": [47, 53, 58, 66, 66, 72, 85, 98, 109, 132, 135, 146, 146, 162, 192, 197, 206, 218, 242, 244, 265, 268, 322, 331, 350, 374, 393, 419, 478, 480], "ζ = 1/2": [47, 52, 63, 65, 71, 74, 91, 97, 99, 122, 124, 148, 152, 161, 166, 209, 216, 230, 233, 240, 276, 293, 301, 318, 349, 410, 418, 429, 432, 473]}, "(0, 0, ζ)": {"ζ = 0": [0, 0, 0, 29, 29, 56, 87, 96, 96, 97, 97, 145, 145, 210, 210, 225, 234, 241, 241, 264, 264, 285, 285, 286, 319, 319, 431, 431, 461, 502], "ζ = 3/4*": [38, 38, 55, 58, 58, 59, 95, 95, 103, 104, 104, 158, 158, 199, 203, 211, 229, 229, 260, 265, 265, 271, 271, 286, 345, 345, 418, 418, 468, 498], "ζ = 3/2": [57, 57, 62, 62, 62, 62, 103, 103, 103, 103, 161, 161, 194, 194, 194, 194, 200, 200, 265, 265, 265, 265, 283, 283, 385, 385, 385, 385, 485, 485]}}, "density_of_states": {"bin_width_cm-1": 40, "percent_of_modes": [1, 19, 13, 8, 11, 10, 10, 5, 6, 5, 5, 3, 4]}, "mean_frequency_cm-1": 211, "mean_frequency_by_element_cm-1": {"Ag": 78, "Co": 219, "F": 253}, "debye_temperature_of_the_mean_frequency_K": 405, "widest_gap_cm-1": 0, "zero_point_energy_meV_per_atom": 39.3, "vibrational_free_energy_meV_per_atom": {"50 K": 39, "100 K": 35, "200 K": 17, "298 K": -11, "600 K": -138, "1000 K": -365}, "vibrational_entropy_J_per_K_mol_atoms": {"50 K": 4.2, "100 K": 11.2, "200 K": 23.0, "298 K": 31.5, "600 K": 47.9, "1000 K": 60.4}, "isochoric_heat_capacity_J_per_K_mol_atoms": {"50 K": 7.0, "100 K": 13.5, "200 K": 20.0, "298 K": 22.4, "600 K": 24.2, "1000 K": 24.7}, "isochoric_specific_heat_at_298_K_J_per_g_K": 0.5, "mean_on_site_force_constant_N_per_m": {"Ag": 53, "Co": 202, "F": 90}, "rms_displacement_along_one_axis_at_298_K_Å": {"Ag": 0.137, "Co": 0.089, "F": 0.144}, "rms_displacement_along_one_axis_at_0_K_Å": {"Ag": 0.049, "Co": 0.042, "F": 0.071}, "rms_displacement_by_axis_at_298_K_Å": {"Ag": {"c": 0.161, "perpendicular to c": 0.124}, "Co": {"c": 0.096, "perpendicular to c": 0.085}, "F": {"c": 0.164, "perpendicular to c": 0.133}}}, "structure": {"cell": {"a": 5.689, "c": 13.441}, "sites": [["Ag", "6a", 0, 0, 0.25], ["Co", "6b", 0, 0, 0], ["F", "18e", 0.4185, 0, 0.25]], "relaxed_in": "r²SCAN+U (U = 2.3 eV on Co)", "starting_structure": "a calculated one from the Alexandria database"}, "ground_state": {"method": "r²SCAN+U", "program": "dft", "energy_above_hull_meV_per_atom": 0, "magnetic_order": "antiferromagnetic"}, "notes_on_the_results": {"notes": ["The optical frequencies at Γ are without the shift of the longitudinal modes, which takes none above the highest.", "The zone's boundary is listed only where a wave doubles the cell. The softest mode there has 84% of its kinetic energy on Ag and 11% on F. Ag moves furthest.", "The spectrum has no gap wider than 6 cm⁻¹.", "The forces are those of its calculated antiferromagnetic order at 0 K."]}, "run_times": {"this_property": ["r²SCAN+U single point (10 atoms, 6×6×6 k-mesh, spin-polarised): 25 s on 4 vCPUs (AMD EPYC).", "r²SCAN+U single point, 29 runs (spin-polarised): from 23 s (10 atoms, 6×6×6 k-mesh) to 71 s (20 atoms, 108 k-points) on 16 vCPUs, summing to 23 min.", "PBEsol+U single point, 5 runs (10 atoms, spin-polarised): from 7 s (50 k-points, light settings) to 13 s (7×7×7 k-mesh) on 4 vCPUs (AMD EPYC), summing to 44 s.", "PBEsol+U search for the lowest filling of the orbitals, 2 runs (10 atoms, 3×3×3 k-mesh, spin-polarised, light settings): 4 to 97 s each on 4 vCPUs (AMD EPYC).", "PBEsol+U relaxation (10 atoms, 4×4×4 k-mesh, spin-polarised, 5 steps): 14 s on 4 vCPUs (AMD EPYC).", "PBEsol+U single point with band energies (10 atoms, 7×7×7 k-mesh, bands at 89 k-points, spin-polarised): 11 s on 16 vCPUs (AMD EPYC).", "PBEsol+U single point with band energies (10 atoms, 7×7×7 k-mesh, bands at 12 k-points, spin-polarised): 17 s on 4 vCPUs (AMD EPYC).", "PBEsol+U DFPT permittivity and Born charges with their ground state (10 atoms, 5×5×5 k-mesh, 6×6×6 k-mesh for the field's response in a reduced basis, 10×10×10 k-mesh for the sum of the electric susceptibility, spin-polarised): 1.9 min on 16 vCPUs (AMD EPYC).", "phonopy, phonon spectrum and thermal properties from given force constants (10 atoms): 3 s on 4 vCPUs (AMD EPYC).", "phonopy, phonon density of states from given force constants (10 atoms): 2 s on 4 vCPUs (AMD EPYC).", "phonopy, phonon dispersion from given force constants (10 atoms): 2 s on 4 vCPUs (AMD EPYC).", "Together these used 6.9 vCPU-hours."]}}